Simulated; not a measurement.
{"formula": "Sc2O2Se", "space_group": "P6_3/mmc", "property": "effective masses", "method": {"name": "r²SCAN without spin–orbit coupling or phonons, as the bare bands' conductivity masses, averaged over each edge's carriers at 300 K", "program": "The DFT code and BoltzTraP2 26.3.1", "known_error": "In our tests against HSE06 with spin–orbit coupling, r²SCAN's mean masses were 8% off for the electrons of 12 semiconductors and 13% off for the holes of nine, which were mostly too light."}, "notes": ["A carrier's mass is the harmonic mean over directions.", "The distance to the next band is the least at one k-point, among the states within 0.1 eV of the edge.", "The remaining notes are on the crystal's structure and ground state.", "The gap in r²SCAN is typically 20 to 30% too narrow, by our tests."], "caution": "The crystal's structure or ground state is in some doubt; see the notes after the results.", "structure": {"cell": {"a": 3.581, "c": 12.879}, "sites": [["Sc", "4f", "1/3", "2/3", 0.1022], ["O", "4f", "1/3", "2/3", 0.5633], ["Se", "2b", 0, 0, 0.25]], "relaxed_in": "r²SCAN", "starting_structure": "a calculated one, made by putting other elements into a structure from the Materials Project or the Crystallography Open Database and relaxing it with the learned potential PET-OMat"}, "values": {"electron_mass_mₑ": 0.8, "electron_masses_by_direction_mₑ": {"in the ab plane": 0.7, "along c": 1.1}, "electron_density_of_states_mass_mₑ": 1.3, "effective_density_of_conduction_states_at_300_K_per_cm3": 3.6e+19, "conduction_bottom_at": "K", "distance_to_the_next_conduction_band_eV": 0.22, "hole_mass_mₑ": 0.77, "hole_masses_by_direction_mₑ": {"in the ab plane": 0.55, "along c": 3.5}, "hole_density_of_states_mass_mₑ": 1.6, "effective_density_of_valence_states_at_300_K_per_cm3": 5.1e+19, "valence_top_at": "Γ", "distance_to_the_next_valence_band_eV": 0.0}, "ground_state": {"method": "r²SCAN", "program": "dft", "energy_above_hull_meV_per_atom": 0, "magnetic_order": "none"}, "notes_on_the_results": {"notes": ["Two bands meet at the valence top.", "The remaining notes are on the crystal's structure and ground state.", "Learned potentials relaxed some other structures of this formula and put them higher, and DFT didn't calculate them, so one may still be lower."]}, "run_times": {"this_property": ["r²SCAN single point with band energies, 4 runs (10 atoms, 98 k-points): from 7 s (bands at 57 k-points) to 12 s (bands at 103 k-points) on 4 vCPUs (AMD EPYC), summing to 35 s.", "r²SCAN single point with band energies, 2 runs (10 atoms, 98 k-points, bands at 320 k-points): 5 to 8 s each on 16 vCPUs (AMD EPYC).", "BoltzTraP2, band interpolation and Boltzmann transport (10 atoms, 6 bands, 237 irreducible k-points): 32 s on 4 vCPUs (Intel Xeon).", "Together these used 7.9 vCPU-minutes."]}}